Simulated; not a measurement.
{"formula": "Cs4Bi2CdCl12", "space_group": "R-3m", "property": "lattice thermal conductivity", "of": {"temperature_K": 300}, "method": {"name": "the phonons' Boltzmann equation with three-phonon, four-phonon and isotope scattering, and wave-like tunnelling between branches, on forces from r²SCAN+rVV10", "program": "The DFT code, phono3py 4.13 and FourPhonon 1.3, with our own scripts for the force constants", "known_error": "In our tests near 300 K, some in PBEsol, crystals that were too anharmonic for this method or had imaginary modes came out at 0.3 to 4 times the measured value."}, "notes": ["The crystal is taken as perfectly ordered, and any mixing of its elements on one kind of site, as in a solid solution, would usually lower the conductivity, and greatly if their masses differ widely.", "An element's sites are numbered in the order in which the structure lists them.", "Wavevectors q are in the reciprocal axes of the conventional cell.", "The vibrations are calculated without spin–orbit coupling, which can shift them with such heavy atoms.", "The remaining notes are on the crystal's structure and ground state.", "Without spin–orbit coupling, the gap in r²SCAN+rVV10 of a compound of Pb, Bi or Po can be far wider than the real one, as it is in PbTe and Bi₂Te₃.", "With spin–orbit coupling a gap in r²SCAN+rVV10 is usually too narrow, so it needn't be nearer the real one than the gap without."], "caution": "Some of these results are doubtful; see the notes after them.", "values": {"conductivity_W_per_m_K": null}, "structure": {"cell": {"a": 7.524, "c": 37.013}, "sites": [["Cs", "6c", 0, 0, 0.1258], ["Cs", "6c", 0, 0, 0.3765], ["Bi", "6c", 0, 0, 0.2454], ["Cd", "3a", 0, 0, 0], ["Cl", "18h", 0.1624, 0.8376, 0.9595], ["Cl", "18h", 0.166, 0.834, 0.2073]], "relaxed_in": "r²SCAN+rVV10", "starting_structure": "a calculated one from the Open Quantum Materials Database"}, "ground_state": {"method": "r²SCAN+rVV10", "program": "dft", "energy_above_hull_meV_per_atom": 0, "magnetic_order": "none"}, "notes_on_the_results": {"notes": ["The conductivity isn't settled, since at 300 K the calculated widths of its phonons are on average 34.8% of their frequencies, counting none as over 100%, and we trust this perturbation theory only up to 8%. Without four-phonon scattering, whose calculated rates are unsure once they are so high, the mean width would be 20.3%. The fitted force constants give no imaginary phonon.", "The solution itself came to 0.24 W/(m K), as a mean over directions. That and the figures below may be far off, and count as no values. In our tests, crystals that were too anharmonic mostly came out at 0.4 to 0.9 times their measured conductivities, but CuI at 4 times. The force constants were fitted to the forces in 74 randomly displaced supercells, with Born charges found by perturbation theory with r²SCAN.", "By direction, the solution came to 0.24 W/(m K) in the plane of a and b, and 0.24 along c.", "The heat capacity is 1.26 MJ/(m³ K). In displacements as large as classical thermal motion's, the cubic forces are 27% of the harmonic ones. The strongest bonds set that figure, which says little of a loosely held atom. Over all the modes, most of which carry little heat, the phonons' widths are on average 34.8% of their frequencies, and would be 20.3% without four-phonon scattering. Four-phonon collisions make 39% of the scattering of those that carry the heat.", "Half of the heat is carried by phonons below 59 cm⁻¹, and nine tenths below 242, in a spectrum that reaches 296 and whose widest gap runs from 131 to 174. Half is carried by free paths of over 0.31 nm, in modes that hold 7.0% of the heat capacity. Half is carried by phonons that are faster than 0.98 km/s, and half by those that live longer than 0.33 ps. These medians follow whichever modes still carry the heat, so more scattering can raise them.", "By frequency, in steps of 50 cm⁻¹ from zero, the shares of the heat are 44, 17, 8, 9, 14 and 9%. By branch, counted from the lowest at each wavevector, the first 6 carry 6, 11, 8, 5, 5 and 3%, and the other 51 together 63%.", "These are the 8 modes with the largest shares of the heat on this mesh of 441 wavevectors, each with its number of equivalent wavevectors, its frequency, speed and lifetime, and their joint share: branch 3 at q = (0, 0, 1/3), ×2, 9 cm⁻¹, 2.9 km/s, 3.3 ps, 1.4%; branch 4 at q = (1/7, 0, 0), ×6, 19 cm⁻¹, 2.5 km/s, 0.44 ps, 1.4%; branch 2 at q = (1/7, 0, 0), ×6, 11 cm⁻¹, 1.6 km/s, 1.1 ps, 1.3%; branch 5 at q = (1/7, 1/7, 1/3), ×12, 33 cm⁻¹, 1.8 km/s, 0.65 ps, 1.2%; branch 1 at q = (1/7, 0, 0), ×6, 11 cm⁻¹, 1.4 km/s, 0.96 ps, 0.9%; branch 1 at q = (1/7, 0, 1/3), ×6, 12 cm⁻¹, 1.4 km/s, 0.92 ps, 0.8%; branch 1 at q = (0, 1/7, 1/3), ×6, 11 cm⁻¹, 1.4 km/s, 0.83 ps, 0.7%; branch 50 at q = (1/7, 1/7, 2/3), ×12, 237 cm⁻¹, 2.2 km/s, 0.33 ps, 0.7%. The modes nearest Γ also stand for the longer waves that the mesh misses, so their shares, and those of the lowest frequencies, depend on the mesh. The four-phonon rates are sampled at random, so the lifetime and share of a mode that is scattered mostly that way can be far off.", "It would be 17% higher without four-phonon scattering, the same with one isotope of each element, and the same by relaxation times, which treat every collision as resisting the flow. Tunnelling between modes gives 82% of it, or 0.20 W/(m K), which is left out of the shares of the heat above. In grains of 100 nm, whose walls scatter every phonon, it is 0.24 W/(m K), or 100% as much. That includes 0.20 W/(m K) of tunnelling, which was calculated again with the walls' scattering added to the modes' widths. Of the heat in those grains, tunnelling aside, half is carried below 60 cm⁻¹ and nine tenths below 242, and the lowest three branches carry 24%. With tunnelling, the conductivity within such a grain is 0.24 W/(m K) along a, 0.24 along b and 0.24 along c. Tunnelling isn't calculated again for the mean values without four-phonon scattering and with one isotope of each element, but is held at 0.20 W/(m K).", "By the fitted force constants, the lowest optical mode at Γ is 10 cm⁻¹, with 97% of its kinetic energy on Cl (81% on Cl1 and 16% on Cl2); and the lowest mode of the waves that double the cell, at q = (0, 0, 3/2), is 16 cm⁻¹, moving the atoms mostly perpendicular to c, with 34% of its kinetic energy on Cs (25% on Cs2), 30% on Bi and 26% on Cl (18% on Cl1). Under 40 cm⁻¹ the fit can be off by tens of cm⁻¹, and can hide a weak instability. A mode can be low because its atoms are heavy, so these shares needn't show which atom is held most loosely.", "At 300 K its phonons are strongly damped. Heat then also shifts their frequencies, which is left out, and can change the value by a third or more.", "In its harmonic spectrum, by frozen waves, a mode at Γ or on the zone's boundary is too soft, beside the calculation's noise, to be sure of its frequency or that it's real."]}, "run_times": {"this_property": ["Drawing of randomly displaced supercells: 2 s on 4 vCPUs (Intel Xeon).", "r²SCAN+rVV10 single point, 76 runs: from 8 s (57 atoms, 2 k-points) to 30 s (95 atoms, 4 k-points) on 16 vCPUs (AMD EPYC), summing to 18 min.", "r²SCAN+rVV10 single point, 2 runs (57 atoms, 1 k-point): 18 to 21 s each on 4 vCPUs (AMD EPYC).", "r²SCAN DFPT permittivity and Born charges with their ground state (19 atoms, 25 k-points, further k-points of its own for the field's response): 31 s on 16 vCPUs (AMD EPYC).", "phono3py and FourPhonon, phonon Boltzmann transport with three-phonon scattering and randomly sampled four-phonon processes, after a fit of force constants to given forces (19 atoms, 441 three-phonon q-points): 5.6 min on 16 vCPUs (AMD EPYC).", "Together these used 6.5 vCPU-hours."]}}